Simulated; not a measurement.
{"formula": "C17H16OS", "space_group": "P-1", "property": "band gap", "method": {"name": "HSE06, without phonons or spin–orbit coupling, but for the values that name the coupling", "program": "dft", "known_error": "In our tests on crystals of molecules or rare-gas atoms, HSE06's gap was 2 to 4.6 eV narrower than our G₀W₀'s and 3.8 narrower than one measured band gap, though 0.3 above one edge of absorption."}, "notes": ["Coordinates of k are in the reciprocal axes of the conventional cell."], "structure": {"cell": {"a": 5.704, "b": 9.487, "c": 12.901, "alpha": 101.99, "beta": 94.59, "gamma": 105.69}, "sites": [["C", "2i", -0.0062, 0.4865, 0.3204], ["C", "2i", -0.0058, 0.9057, 0.7532], ["C", "2i", 0.0006, 0.2679, 0.9771], ["C", "2i", 0.0411, 0.3879, 0.0657], ["C", "2i", 0.053, 0.1106, 0.663], ["C", "2i", 0.0605, 0.6095, 0.4218], ["C", "2i", 0.0937, 0.4648, 0.7787], ["C", "2i", 0.1231, 0.3063, 0.5487], ["C", "2i", 0.1497, 0.5932, 0.8769], ["C", "2i", 0.1443, 0.0349, 0.7314], ["C", "2i", 0.1949, 0.945, 0.3815], ["C", "2i", 0.2327, 0.8346, 0.056], ["C", "2i", 0.2275, 0.2464, 0.6378], ["C", "2i", 0.2522, 0.1499, 0.2931], ["C", "2i", 0.3465, 0.0743, 0.3595], ["C", "2i", 0.383, 0.6964, 0.9106], ["C", "2i", 0.4244, 0.8158, 0.9998], ["H", "2i", 0.0529, 0.6292, 0.2086], ["H", "2i", 0.0394, 0.2148, 0.4779], ["H", "2i", 0.0695, 0.8482, 0.8059], ["H", "2i", 0.1541, 0.6069, 0.6667], ["H", "2i", 0.1552, 0.4477, 0.3072], ["H", "2i", 0.1503, 0.2568, 0.9323], ["H", "2i", 0.2213, 0.4704, 0.0889], ["H", "2i", 0.2641, 0.9279, 0.1254], ["H", "2i", 0.278, 0.3859, 0.5265], ["H", "2i", 0.2709, 0.8902, 0.4358], ["H", "2i", 0.3362, 0.0783, 0.7674], ["H", "2i", 0.3699, 0.2527, 0.2789], ["H", "2i", 0.3895, 0.2154, 0.6129], ["H", "2i", 0.3929, 0.1053, 0.9752], ["H", "2i", 0.5349, 0.6832, 0.8681], ["H", "2i", 0.5375, 0.1186, 0.396], ["O", "2i", 0.254, 0.6359, 0.4803], ["S", "2i", 0.3616, 0.3984, 0.7581]], "relaxed_in": "r²SCAN+rVV10", "starting_structure": "a measured one from the Crystallography Open Database"}, "values": {"band_gap_eV": 4.42, "gap_type": "direct", "valence_top_at": "zone-boundary point k = (0.5, −0.5, 0)", "conduction_bottom_at": "zone-boundary point k = (0.5, −0.5, 0)", "least_direct_gap_eV": 4.42, "band_gap_with_spin_orbit_eV": 4.42}, "ground_state": {"method": "r²SCAN+rVV10", "program": "dft", "energy_above_hull_meV_per_atom": 154, "band_gap_eV": 3.47, "magnetic_order": "none"}, "notes_on_the_results": {"notes": ["Spin–orbit coupling doesn't change the gap in r²SCAN on this structure, and so is taken not to change HSE06's.", "The remaining notes are on the crystal's structure and ground state.", "Its volume ends 7% smaller than in the measured structure from which it began. The calculation leaves out thermal and zero-point expansion."]}, "run_times": {"this_property": ["HSE06 single point with band energies (70 atoms, 12 k-points, bands at 4 k-points): 24 s on 32 vCPUs (AMD EPYC).", "r²SCAN single point, 2 runs (70 atoms): 23 s (16 k-points) and 69 s (80 k-points) on 16 vCPUs (Intel Xeon).", "r²SCAN single point with band energies, 2 runs (70 atoms, 16 k-points): 35 s (bands at 54 k-points) and 42 s (bands at 24 k-points) on 16 vCPUs (Intel Xeon).", "r²SCAN+SOC single point with band energies (70 atoms, 16 k-points, with a search for the band edges over many further k-points): 47 s on 16 vCPUs (Intel Xeon).", "Together these used 70 vCPU-minutes.", "Of these, the runs added for a study of the band edges with spin–orbit coupling (methods run: r²SCAN, r²SCAN+SOC) used 58 vCPU-minutes.", "A calculation may also rest on runs that weren't added for it."]}}